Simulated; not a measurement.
{"formula": "KPu2F6", "space_group": "I4/mmm", "property": "magnetic ordering temperature, exchange couplings and magnons", "method": {"name": "r²SCAN linear response, with a classical Monte Carlo", "program": "The DFT code and UppASD 6.0.2", "known_error": "Our tests had too few crystals with such spins to give its error, but a weak ferromagnet's temperature can be over ten times too high."}, "notes": ["These values belong to the calculated collinear order, which may well not be the real one, and another order would have others.", "The spins are turned slightly, with all the electrons free to relax, and the energy is mapped on E = −Σ J e·e over pairs of unit vectors, so a positive J favours parallel spins.", "The response is on a k-mesh of 576 points, with 102 empty bands and a smearing of 0.1 eV.", "The response leaves out the U with which the crystal was relaxed.", "The Curie–Weiss temperature is much rougher than an ordering temperature, and can have the wrong sign where couplings compete.", "The remaining notes are on the crystal's structure and ground state.", "The ground state's moments on plutonium are the spins alone, without the orbital moments that spin–orbit coupling brings. The real moments on plutonium, and their order, may be quite different, and in many such metals they vanish.", "r²SCAN+U can choose the wrong magnetic order, or give one to a crystal that really has none."], "caution": "Some of these results are doubtful; see the notes after them.", "values": {"curie_temperature_K": null}, "structure": {"cell": {"a": 4.092, "c": 18.151}, "sites": [["K", "2a", 0, 0, 0], ["Pu", "4e", 0, 0, 0.3358], ["F", "4d", 0, 0.5, 0.25], ["F", "8g", 0, 0.5, 0.0959]], "relaxed_in": "r²SCAN+U (U = 1 eV on Pu)", "starting_structure": "a calculated one from the Alexandria database"}, "ground_state": {"method": "r²SCAN+U", "program": "dft", "energy_above_hull_meV_per_atom": 22, "magnetic_order": "ferromagnetic", "kind_of_order_is_decided_in_this_method": false}, "notes_on_the_results": {"notes": ["Because of the f moments of Pu, none of the figures below is given as a value.", "An oxide or a halide without a gap is often a false metal, whose couplings can be far from the real crystal's.", "In this calculation it is a metal. Its spins are Pu 5.50 μB, with what they induce around them. Spin–orbit coupling is left out, and the functional describes the f moments of Pu badly, so what follows may be far from the truth.", "The chief couplings in meV, each with the first atom's number of such neighbours: Pu–Pu +5.57 (2 at 4.09 Å), −0.04 (2 at 4.09 Å), −0.24 (4 at 4.25 Å), −0.06 (4 at 5.79 Å).", "All of one atom's couplings add up to: Pu +10.1 meV. The model fades them out between 7 and 14 Å, and each sum is of the faded ones, though the chief couplings are given whole. Pairs that the crystal's symmetry relates have different couplings in this order, which no Heisenberg model on a rigid lattice would give. One cause may be that the order strains the cell, so that the pairs' lengths differ from those listed by up to 0.03 Å. The couplings are therefore averaged, and then add up to: Pu +10.1 meV.", "Cooled in UppASD, the model ends in a spiral or canted state, 0.84 meV per spin below this order. That gain is 14.2% of the cooled state's energy. In that state the Pu–Pu pairs at 4.25 Å that are parallel in this order have a mean cosine of −1.00, and the Pu–Pu pairs at 7.18 Å that are parallel in this order have a mean cosine of −1.00. That is for the averaged couplings. With those that were calculated, a small turn lowers this order's energy markedly, so a canted state or another order may lie lower.", "In a classical Monte Carlo (UppASD) the cooled state orders at 25 K, against 46 K in mean field. That state isn't the collinear order that was calculated. In one direction its order has next to no stiffness, since its layers or chains are hardly coupled or since couplings cancel, and a lone layer or chain of such spins never quite orders. So the Monte Carlo's figure is only an estimate: the temperature at which the order spreads across the finite sample that was simulated, or across one of its layers. Whether and where the real crystal orders would depend on its anisotropy and on quantum fluctuations, which are left out. The Curie–Weiss temperature is +39 K.", "The remaining notes are on the crystal's structure and ground state.", "The lowest calculated mixture of competing phases rests on the fitted energy of Pu, with which that metal's compounds can be off by 1 eV for each of its atoms. Alloys and other metal-rich compounds of Pu are left out in r²SCAN+U, and one of them might lower the mixture.", "The magnetic order is undecided, since the lowest states are too close to rank with confidence.", "An order of the f orbitals strains the crystal by up to 0.8% and shifts atoms by up to 0.02 Å, which is averaged out in the structure that is given.", "The crystal comes out as a metal with its U, which suits insulators: a U favours moments, and an order of charges or orbitals that would open a gap can be missed."]}, "run_times": {"this_property": ["r²SCAN single point (9 atoms, 100 k-points, spin-polarised, light settings): 36 s on 4 vCPUs (Intel Xeon).", "r²SCAN single point with exchange couplings (9 atoms, 576 k-points, spin-polarised): 34 min on 16 vCPUs (Intel Xeon).", "UppASD, classical Heisenberg Monte Carlo temperature scan with the model's ground state (2 spins and 154 couplings per cell, supercells of some thousands of spins): 53 s on 16 vCPUs (AMD EPYC).", "Together these used 9.4 vCPU-hours."]}}